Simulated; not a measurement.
{"formula": "CuMg14AlO16", "space_group": "Pmmm", "property": "infrared spectrum", "method": {"name": "r²SCAN, from the harmonic vibrations at Γ and the Born charges", "program": "dft", "known_error": "In our tests of r²SCAN on 200 measured infrared and Raman lines of 41 crystals, half of the frequencies were within 1.6% and nine in ten within 7%, soft ones worst, but no intensity was compared with a measurement."}, "notes": ["By symmetry, the optical modes are 12Ag + 6B1g + 6B2g + 12B3g, seen in Raman spectra alone; 19B1u + 19B2u + 17B3u, seen in infrared spectra alone; and 2Au, seen in neither.", "Only a few kinds of bond are examined in naming a mode's motion, so it may also stretch others.", "The lines are at their harmonic, transverse frequencies. Stability away from Γ wasn't calculated. Intensities are areas, averaged over directions and for a mole of the formula as it's written. A relative one has the largest as 100, and is null where symmetry forbids the line. Brackets give the direction of the field that is absorbed. Only the main shares of the kinetic energy are given.", "The remaining notes are on the crystal's structure and ground state.", "r²SCAN binds monovalent Cu in oxides too weakly against divalent Cu and the metal, by about 0.1 eV for each Cu atom in our test against measurement. So it makes Cu₂O unstable against CuO and Cu, though the real one is stable.", "r²SCAN puts Cu's and Ag's filled d levels too high, so such a compound's gap is typically 0.8 to 1.5 eV too narrow, and can close."], "caution": "Some of these results are doubtful; see the notes after them.", "values": {"infrared_active_lines": 55, "strongest_line_cm-1": 342, "its_intensity_km_per_mol": 2712, "total_intensity_km_per_mol": 19695, "highest_polar_longitudinal_frequency_cm-1": 775, "lines": [{"frequency_cm-1": 70, "symmetry": "B3u (∥ a)", "relative_intensity": 36, "raman_active": false, "kinetic_energy": "Al 70%, O 28%", "motion": "stretches Al–O"}, {"frequency_cm-1": 105, "symmetry": "B1u (∥ c)", "relative_intensity": 1, "raman_active": false, "kinetic_energy": "Cu 89%"}, {"frequency_cm-1": 109, "symmetry": "B3u (∥ a)", "relative_intensity": 0, "raman_active": false, "kinetic_energy": "Cu 80%"}, {"frequency_cm-1": 119, "symmetry": "B2u (∥ b)", "relative_intensity": 0, "raman_active": false, "kinetic_energy": "Cu 86%"}, {"frequency_cm-1": 196, "symmetry": "B3g", "relative_intensity": null, "raman_active": true, "kinetic_energy": "Mg 70%, O 30%"}, {"frequency_cm-1": 213, "symmetry": "B2u (∥ b)", "relative_intensity": 8, "raman_active": false, "kinetic_energy": "Mg 78%, O 19%"}, {"frequency_cm-1": 216, "symmetry": "B2g", "relative_intensity": null, "raman_active": true, "kinetic_energy": "Mg 73%, O 27%"}, {"frequency_cm-1": 217, "symmetry": "B1g", "relative_intensity": null, "raman_active": true, "kinetic_energy": "Mg 71%, O 29%"}, {"frequency_cm-1": 219, "symmetry": "B1u (∥ c)", "relative_intensity": 3, "raman_active": false, "kinetic_energy": "Mg 56%, O 34%"}, {"frequency_cm-1": 220, "symmetry": "B3u (∥ a)", "relative_intensity": 2, "raman_active": false, "kinetic_energy": "Mg 57%, O 40%"}, {"frequency_cm-1": 225, "symmetry": "B3g", "relative_intensity": null, "raman_active": true, "kinetic_energy": "Mg 77%, O 23%"}, {"frequency_cm-1": 248, "symmetry": "B3u (∥ a)", "relative_intensity": 0, "raman_active": false, "kinetic_energy": "Mg 72%, O 26%"}, {"frequency_cm-1": 254, "symmetry": "B2u (∥ b)", "relative_intensity": 0, "raman_active": false, "kinetic_energy": "Mg 50%, Al 26%, O 22%"}, {"frequency_cm-1": 255, "symmetry": "B1u (∥ c)", "relative_intensity": 0, "raman_active": false, "kinetic_energy": "Mg 84%"}, {"frequency_cm-1": 261, "symmetry": "B3g", "relative_intensity": null, "raman_active": true, "kinetic_energy": "Mg 89%"}, {"frequency_cm-1": 262, "symmetry": "Ag", "relative_intensity": null, "raman_active": true, "kinetic_energy": "Mg 94%"}, {"frequency_cm-1": 271, "symmetry": "B2u (∥ b)", "relative_intensity": 4, "raman_active": false, "kinetic_energy": "Mg 73%, O 20%"}, {"frequency_cm-1": 276, "symmetry": "B1u (∥ c)", "relative_intensity": 0, "raman_active": false, "kinetic_energy": "Mg 79%, O 20%"}, {"frequency_cm-1": 288, "symmetry": "B3u (∥ a)", "relative_intensity": 1, "raman_active": false, "kinetic_energy": "Mg 83%, O 17%"}, {"frequency_cm-1": 291, "symmetry": "B2u (∥ b)", "relative_intensity": 0, "raman_active": false, "kinetic_energy": "Mg 77%, O 22%"}, {"frequency_cm-1": 293, "symmetry": "B1u (∥ c)", "relative_intensity": 27, "raman_active": false, "kinetic_energy": "Mg 54%, O 37%"}, {"frequency_cm-1": 311, "symmetry": "Ag", "relative_intensity": null, "raman_active": true, "kinetic_energy": "Mg 77%, O 23%"}, {"frequency_cm-1": 316, "symmetry": "B2g", "relative_intensity": null, "raman_active": true, "kinetic_energy": "Mg 89%"}, {"frequency_cm-1": 319, "symmetry": "B1u (∥ c)", "relative_intensity": 0, "raman_active": false, "kinetic_energy": "Mg 83%, O 16%"}, {"frequency_cm-1": 320, "symmetry": "B1g", "relative_intensity": null, "raman_active": true, "kinetic_energy": "Mg 86%"}, {"frequency_cm-1": 323, "symmetry": "B3u (∥ a)", "relative_intensity": 10, "raman_active": false, "kinetic_energy": "Mg 66%, O 29%"}, {"frequency_cm-1": 324, "symmetry": "Ag", "relative_intensity": null, "raman_active": true, "kinetic_energy": "Mg 70%, O 30%"}, {"frequency_cm-1": 329, "symmetry": "B2u (∥ b)", "relative_intensity": 0, "raman_active": false, "kinetic_energy": "Mg 72%, O 25%"}, {"frequency_cm-1": 330, "symmetry": "Au", "relative_intensity": null, "raman_active": false, "kinetic_energy": "Mg 87%"}, {"frequency_cm-1": 333, "symmetry": "Ag", "relative_intensity": null, "raman_active": true, "kinetic_energy": "Mg 92%"}, {"frequency_cm-1": 342, "symmetry": "B2u (∥ b)", "relative_intensity": 100, "raman_active": false, "kinetic_energy": "O 47%, Mg 42%"}, {"frequency_cm-1": 343, "symmetry": "Ag", "relative_intensity": null, "raman_active": true, "kinetic_energy": "Mg 98%"}, {"frequency_cm-1": 345, "symmetry": "B1u (∥ c)", "relative_intensity": 5, "raman_active": false, "kinetic_energy": "Mg 71%, O 28%"}, {"frequency_cm-1": 347, "symmetry": "B3g", "relative_intensity": null, "raman_active": true, "kinetic_energy": "O 74%, Mg 26%"}, {"frequency_cm-1": 359, "symmetry": "B3u (∥ a)", "relative_intensity": 3, "raman_active": false, "kinetic_energy": "Mg 86%"}, {"frequency_cm-1": 367, "symmetry": "B3g", "relative_intensity": null, "raman_active": true, "kinetic_energy": "Mg 88%"}, {"frequency_cm-1": 367, "symmetry": "B2u (∥ b)", "relative_intensity": 1, "raman_active": false, "kinetic_energy": "O 58%, Mg 32%"}, {"frequency_cm-1": 372, "symmetry": "Ag", "relative_intensity": null, "raman_active": true, "kinetic_energy": "O 85%, Mg 15%"}, {"frequency_cm-1": 374, "symmetry": "B1u (∥ c)", "relative_intensity": 12, "raman_active": false, "kinetic_energy": "Mg 50%, O 50%"}, {"frequency_cm-1": 377, "symmetry": "B3g", "relative_intensity": null, "raman_active": true, "kinetic_energy": "Mg 87%"}, {"frequency_cm-1": 380, "symmetry": "B3u (∥ a)", "relative_intensity": 36, "raman_active": false, "kinetic_energy": "Mg 70%, O 23%"}, {"frequency_cm-1": 382, "symmetry": "B2u (∥ b)", "relative_intensity": 2, "raman_active": false, "kinetic_energy": "Mg 51%, O 39%"}, {"frequency_cm-1": 382, "symmetry": "B2g", "relative_intensity": null, "raman_active": true, "kinetic_energy": "Mg 96%"}, {"frequency_cm-1": 383, "symmetry": "B1g", "relative_intensity": null, "raman_active": true, "kinetic_energy": "Mg 96%"}, {"frequency_cm-1": 391, "symmetry": "B1u (∥ c)", "relative_intensity": 59, "raman_active": false, "kinetic_energy": "O 51%, Mg 49%"}, {"frequency_cm-1": 394, "symmetry": "B2u (∥ b)", "relative_intensity": 34, "raman_active": false, "kinetic_energy": "Mg 56%, O 40%"}, {"frequency_cm-1": 395, "symmetry": "B1u (∥ c)", "relative_intensity": 97, "raman_active": false, "kinetic_energy": "O 58%, Mg 39%"}, {"frequency_cm-1": 396, "symmetry": "B3g", "relative_intensity": null, "raman_active": true, "kinetic_energy": "O 67%, Mg 33%"}, {"frequency_cm-1": 411, "symmetry": "B1u (∥ c)", "relative_intensity": 0, "raman_active": false, "kinetic_energy": "Mg 84%"}, {"frequency_cm-1": 412, "symmetry": "B2u (∥ b)", "relative_intensity": 42, "raman_active": false, "kinetic_energy": "Mg 59%, O 34%"}, {"frequency_cm-1": 414, "symmetry": "B3u (∥ a)", "relative_intensity": 83, "raman_active": false, "kinetic_energy": "O 67%, Mg 31%"}, {"frequency_cm-1": 414, "symmetry": "Ag", "relative_intensity": null, "raman_active": true, "kinetic_energy": "Mg 63%, O 37%"}, {"frequency_cm-1": 417, "symmetry": "B3g", "relative_intensity": null, "raman_active": true, "kinetic_energy": "Mg 74%, O 26%"}, {"frequency_cm-1": 424, "symmetry": "B3u (∥ a)", "relative_intensity": 12, "raman_active": false, "kinetic_energy": "Mg 91%"}, {"frequency_cm-1": 426, "symmetry": "B3g", "relative_intensity": null, "raman_active": true, "kinetic_energy": "O 77%, Mg 23%"}, {"frequency_cm-1": 430, "symmetry": "B1u (∥ c)", "relative_intensity": 0, "raman_active": false, "kinetic_energy": "O 94%"}, {"frequency_cm-1": 431, "symmetry": "B2g", "relative_intensity": null, "raman_active": true, "kinetic_energy": "O 75%, Mg 25%"}, {"frequency_cm-1": 432, "symmetry": "B2u (∥ b)", "relative_intensity": 0, "raman_active": false, "kinetic_energy": "O 86%"}, {"frequency_cm-1": 435, "symmetry": "B3u (∥ a)", "relative_intensity": 45, "raman_active": false, "kinetic_energy": "O 70%, Mg 29%"}, {"frequency_cm-1": 436, "symmetry": "B1u (∥ c)", "relative_intensity": 0, "raman_active": false, "kinetic_energy": "O 69%, Mg 28%"}, {"frequency_cm-1": 437, "symmetry": "B2u (∥ b)", "relative_intensity": 34, "raman_active": false, "kinetic_energy": "O 63%, Mg 36%"}, {"frequency_cm-1": 438, "symmetry": "Ag", "relative_intensity": null, "raman_active": true, "kinetic_energy": "O 94%"}, {"frequency_cm-1": 439, "symmetry": "B1g", "relative_intensity": null, "raman_active": true, "kinetic_energy": "O 71%, Mg 29%"}, {"frequency_cm-1": 441, "symmetry": "B1u (∥ c)", "relative_intensity": 0, "raman_active": false, "kinetic_energy": "O 87%"}, {"frequency_cm-1": 455, "symmetry": "B3u (∥ a)", "relative_intensity": 0, "raman_active": false, "kinetic_energy": "O 82%, Mg 15%"}, {"frequency_cm-1": 459, "symmetry": "B2u (∥ b)", "relative_intensity": 0, "raman_active": false, "kinetic_energy": "O 89%"}, {"frequency_cm-1": 460, "symmetry": "B3u (∥ a)", "relative_intensity": 0, "raman_active": false, "kinetic_energy": "O 79%, Mg 20%"}, {"frequency_cm-1": 467, "symmetry": "B2g", "relative_intensity": null, "raman_active": true, "kinetic_energy": "O 86%"}, {"frequency_cm-1": 470, "symmetry": "B3u (∥ a)", "relative_intensity": 9, "raman_active": false, "kinetic_energy": "O 83%, Mg 16%"}, {"frequency_cm-1": 471, "symmetry": "B2u (∥ b)", "relative_intensity": 0, "raman_active": false, "kinetic_energy": "O 78%, Mg 21%"}, {"frequency_cm-1": 473, "symmetry": "B1g", "relative_intensity": null, "raman_active": true, "kinetic_energy": "O 85%"}, {"frequency_cm-1": 478, "symmetry": "B1u (∥ c)", "relative_intensity": 7, "raman_active": false, "kinetic_energy": "O 90%"}, {"frequency_cm-1": 479, "symmetry": "Au", "relative_intensity": null, "raman_active": false, "kinetic_energy": "O 87%"}, {"frequency_cm-1": 482, "symmetry": "B3g", "relative_intensity": null, "raman_active": true, "kinetic_energy": "O 98%"}, {"frequency_cm-1": 483, "symmetry": "Ag", "relative_intensity": null, "raman_active": true, "kinetic_energy": "O 86%"}, {"frequency_cm-1": 501, "symmetry": "B3u (∥ a)", "relative_intensity": 0, "raman_active": false, "kinetic_energy": "O 93%"}, {"frequency_cm-1": 513, "symmetry": "B2g", "relative_intensity": null, "raman_active": true, "kinetic_energy": "O 97%"}, {"frequency_cm-1": 514, "symmetry": "B1g", "relative_intensity": null, "raman_active": true, "kinetic_energy": "O 96%"}, {"frequency_cm-1": 519, "symmetry": "B3g", "relative_intensity": null, "raman_active": true, "kinetic_energy": "O 97%"}, {"frequency_cm-1": 530, "symmetry": "B3u (∥ a)", "relative_intensity": 3, "raman_active": false, "kinetic_energy": "O 96%"}, {"frequency_cm-1": 530, "symmetry": "B2u (∥ b)", "relative_intensity": 9, "raman_active": false, "kinetic_energy": "O 83%, Mg 16%"}, {"frequency_cm-1": 534, "symmetry": "B1u (∥ c)", "relative_intensity": 0, "raman_active": false, "kinetic_energy": "O 96%"}, {"frequency_cm-1": 559, "symmetry": "B2u (∥ b)", "relative_intensity": 1, "raman_active": false, "kinetic_energy": "O 94%"}, {"frequency_cm-1": 567, "symmetry": "B3u (∥ a)", "relative_intensity": 0, "raman_active": false, "kinetic_energy": "O 97%"}, {"frequency_cm-1": 578, "symmetry": "B1u (∥ c)", "relative_intensity": 2, "raman_active": false, "kinetic_energy": "O 90%"}, {"frequency_cm-1": 581, "symmetry": "B2u (∥ b)", "relative_intensity": 4, "raman_active": false, "kinetic_energy": "O 67%, Mg 31%"}, {"frequency_cm-1": 589, "symmetry": "B3g", "relative_intensity": null, "raman_active": true, "kinetic_energy": "O 73%, Mg 27%"}, {"frequency_cm-1": 607, "symmetry": "Ag", "relative_intensity": null, "raman_active": true, "kinetic_energy": "O 74%, Mg 26%"}, {"frequency_cm-1": 610, "symmetry": "B1u (∥ c)", "relative_intensity": 1, "raman_active": false, "kinetic_energy": "O 72%, Mg 28%"}, {"frequency_cm-1": 629, "symmetry": "Ag", "relative_intensity": null, "raman_active": true, "kinetic_energy": "O 72%, Mg 28%"}, {"frequency_cm-1": 632, "symmetry": "B2u (∥ b)", "relative_intensity": 0, "raman_active": false, "kinetic_energy": "O 69%, Mg 19%"}, {"frequency_cm-1": 660, "symmetry": "Ag", "relative_intensity": null, "raman_active": true, "kinetic_energy": "O 82%, Mg 18%"}, {"frequency_cm-1": 686, "symmetry": "B1u (∥ c)", "relative_intensity": 27, "raman_active": false, "kinetic_energy": "Al 55%, O 41%", "motion": "stretches Al–O"}]}, "structure": {"cell": {"a": 4.176, "b": 8.404, "c": 8.468}, "sites": [["Cu", "1a", 0, 0, 0], ["Mg", "1e", 0, 0.5, 0], ["Mg", "1g", 0, 0.5, 0.5], ["Mg", "2o", 0.5, 0.2472, 0], ["Mg", "2p", 0.5, 0.2499, 0.5], ["Mg", "2s", 0.5, 0, 0.2447], ["Mg", "2t", 0.5, 0.5, 0.248], ["Mg", "4u", 0, 0.2477, 0.2453], ["Al", "1c", 0, 0, 0.5], ["O", "1b", 0.5, 0, 0], ["O", "1d", 0.5, 0, 0.5], ["O", "1f", 0.5, 0.5, 0], ["O", "1h", 0.5, 0.5, 0.5], ["O", "2m", 0, 0.262, 0], ["O", "2n", 0, 0.237, 0.5], ["O", "2q", 0, 0, 0.2844], ["O", "2r", 0, 0.5, 0.2558], ["O", "4v", 0.5, 0.2486, 0.2507]], "relaxed_in": "r²SCAN", "starting_structure": "a calculated one from the Materials Project"}, "ground_state": {"method": "r²SCAN", "program": "dft", "energy_above_hull_meV_per_atom": 55, "magnetic_order": "none"}, "notes_on_the_results": {"notes": ["The second strongest line, at 395 cm⁻¹, is 97% as strong as the strongest, so a small error could make them change places.", "The Born charges, as means over directions and each element's atoms, are 1.12 for Cu, 2.00 for Mg, 3.01 for Al and −2.01 for O. A line's dipole needn't follow from the mean Born charges, since their principal values run from −2.53 to −1.66 for O.", "The remaining notes are on the crystal's structure and ground state.", "Learned potentials relaxed some other structures of this formula and put them higher, and DFT didn't calculate them, so one may still be lower."]}, "run_times": {"this_property": ["r²SCAN DFPT Γ-point phonons, permittivity and Born charges with their ground state (32 atoms, 60 k-points, further k-points of its own for the field's response): 2.3 min on 16 vCPUs (AMD EPYC)."]}}